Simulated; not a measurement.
{"formula": "SrRu2P2", "space_group": "I4/mmm", "property": "dilute substitutional solute", "of": {"solute": "Ga"}, "method": {"name": "r²SCAN supercell, relaxed in a fixed cell and corrected for its strain", "program": "dft", "known_error": "In pure non-magnetic metals, plain r²SCAN missed 22 measured heats of solution by 0.13 eV on average and up to 0.5, 32 changes of volume by 0.6 Å³ and up to 3.8, with transition metals' the worst, and 18 bindings with a vacancy by 0.07 eV and up to 0.2, and all three heats at saturation were 0.3 to 0.7 eV too high; no compound was checked."}, "notes": ["One atom of Ga took the place of one of P or Sr or Ru in a supercell of 60 atoms that repeats every 11.3 Å, and the atoms were relaxed in the fixed cell. Each of three unlike sites was calculated."], "caution": "Some of these results are doubtful; see the notes after them.", "structure": {"cell": {"a": 4.032, "c": 11.32}, "sites": [["Sr", "2a", 0, 0, 0], ["Ru", "4d", 0, 0.5, 0.25], ["P", "4e", 0, 0, 0.3497]], "relaxed_in": "r²SCAN", "starting_structure": "a calculated one from the Materials Project"}, "values": {"replaces": "P", "heat_of_solution_from_its_element_eV": -0.84, "chemical_potential_of_the_replaced_atom_for_that_heat_from_its_element_eV": -2.35, "heat_of_solution_at_saturation_eV": -0.17, "change_of_volume_Å3_per_solute_atom": 2.7}, "ground_state": {"method": "r²SCAN", "program": "dft", "energy_above_hull_meV_per_atom": 0, "magnetic_order": "none"}, "notes_on_the_results": {"notes": ["Its heat of solution on P is −0.84 eV, counted from α-Ga (space group Cmce), so dissolving it gives off heat. That is for the growth of the host that favours the solute most, with a chemical potential, counted from the element at 0 K, of −2.35 eV for P, in equilibrium with elemental Ru and solid Sr₃P₂ from the Materials Project. The heat would be 0.96 eV on Sr and 1.75 eV on Ru, in the growth that favours each. So those differences needn't be site preferences. The Ga prefers the site of P to that of Ru by 3.71 eV where the host is grown poorest in P, the site of P to that of Sr by 0.26 eV where it is poorest in Sr, and the site of P to that of Sr by 0.59 eV where it is poorest in Ru. At saturation the heat on P is −0.17 eV, with chemical potentials, counted from the elements at 0 K, of −0.67 eV for Ga and −2.35 eV for P, in equilibrium with elemental Ru, solid Sr₃P₂ from the Materials Project and solid SrRu₂Ga₃ from OQMD. That heat depends on how stable solid SrRu₂Ga₃ really is, for which only a predicted structure was used. With little or no cost even then, it may dissolve far beyond the dilute limit, or form a compound that isn't listed.", "With the Ga on P, relaxing moves the nearest atoms: 4 Ru by 0.01 Å outwards. The Ga ends 0.30 Å off the site, and as nearest neighbours has 4 Ru at 2.48 Å and 1 P at 2.94 Å. By the cell's stress and the host's bulk modulus, each atom of Ga would swell the crystal by 2.7 Å³, or 15% of a mean atom's volume. This state has no moments, and no run started with one on the solute.", "On Sr the Ga would change the volume by −0.4 Å³, ends 0.57 Å off the site, and has 4 Ru at 3.07 Å and 9 P at 3.09 to 3.67 Å. On Ru it would change the volume by +0.5 Å³, and has 4 P at 2.43 Å and 4 Ru at 2.80 to 2.84 Å.", "No site between the atoms was calculated. Each cell was relaxed again after the Ga had been pushed 0.3 Å off its place, so that no symmetry could hold it. That lowered the cell's energy by 0.07 eV for the lone Ga on Sr, and the results above are for that form. A lower form may still have been missed. Zero-point motion and the entropy of vibrations are left out."]}, "run_times": {"this_property": ["Choice of a supercell: 3 s on 16 vCPUs (AMD EPYC).", "r²SCAN single point, 3 runs (5 atoms, 1,500 k-points): 13 to 15 s each on 4 vCPUs (AMD EPYC), summing to 43 s.", "r²SCAN single point, 8 runs (60 atoms): from 31 s (16 k-points, spin-polarised) to 3.7 min (5×5×5 k-mesh) on 16 vCPUs (AMD EPYC), summing to 11 min.", "r²SCAN relaxation in a fixed cell, 10 runs (60 atoms, 16 k-points): from 22 s (4 steps) to 78 s (6 steps) on 16 vCPUs (AMD EPYC), summing to 7.7 min.", "Together these used 5.0 vCPU-hours.", "Its runs, timed or not, include those on the perfect crystal, but not any shared ones behind its elements' energies and its competing phases."]}}